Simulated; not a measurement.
{"material": "amorphous SiO₂/largely crystalline HfO₂ with an oxide layer of 75% Gd and 25% Dy", "family": "dipole layers between amorphous silica and largely crystalline hafnia", "design": {"dopant": "Dy", "codopant": "Gd", "share": 75}, "added_cations_1e14_per_cm2": {"Dy": 1.81, "Gd": 5.44}, "method": "Learned potentials made this structure. NEP89 quenched the two films, and PET-MAD relaxed them, and then, with every mass set to 25 u, melted the middle of the stack at 5000 K, held it at 3200 K for 4.5 ps, cooled it to 1400 K in 9 ps and then to 100 K, and relaxed it. r²SCAN in VASP at 420 eV (PAW, Γ point, dipole correction) then relaxed it for up to 12 steps, towards 0.12 eV/Å. Atoms tagged 0 stayed where the potentials put them, and those tagged 2 moved as one body. A threshold shift is the vacuum step of a blank, which is the same stack with a layer of HfO₂, less this stack's. The learned potential is poor for open 4f shells, so it melted Y in place of Dy, and only the DFT relaxation tells the two apart. There Dy is trivalent, with its 4f electrons held in the core, so their levels are left out of the gap. The learned potential is poor for open 4f shells, so it melted Y in place of Gd, and only the DFT relaxation tells the two apart. There Gd is trivalent, with its 4f electrons held in the core, so their levels are left out of the gap. Our DFT code has no PAW file of Eu, Gd or Yb with 4f in the core, so VASP calculated these cells. The undoped ones are our DFT code's.", "check_against_measurements": "This method missed its check: for six elements, differences between mean shifts were 0.32 V off, where 0.25 was allowed and predicting no change gives 0.44. That supports a large change's direction, and not its size. The other quantities are unchecked. Measured with Dy alone, in other stacks: about −0.25 V from a 1 nm cap, of which an unknown share reached the interface (Van Elshocht et al., Journal of Vacuum Science and Technology B 27, 209, 2009). Measured with Gd alone, in other stacks: about −0.35 V from a cap of unknown dose, though +0.11 V without the gate's silicon overlayer (Caraveo-Frescas et al., Applied Physics Letters, 2012).", "limits": "There is no silicon channel, gate metal or fixed charge, and the layer was put at the interface by hand. The potentials have no explicit long-range electrostatics. PET-MAD's energies favour large dipoles more than r²SCAN's do, so it probably exaggerates differences between layers. The slab's free faces can set its gap. The melt's height is fixed by an assumed volume for each oxide, which the added thickness mostly repeats.", "note": "This is one small glass. Its step scatters from glass to glass by 0.6 to 1.2 V, depending on the layer, so only the mean of many is a prediction. A state's shares are of its weight inside VASP's PAW spheres, and another division would give other shares.", "caution": "Some of these results are doubtful; see the notes after them.", "zero_of_the_shifts": "The blank only adds HfO₂ to HfO₂, which should shift nothing, yet its vacuum step lies 0.26 ± 0.05 V from that of the stack with no layer, for an unknown cause. So the zero of these shifts is unsure by about that much, and those from the blank were mostly more negative than the measured ones.", "threshold_shift_of_all_cells_V": {"mean": -0.475, "standard_error": 0.069, "cells": 128, "mean_from_the_stack_with_no_layer": -0.21}, "r2SCAN": {"vacuum_step_hafnia_less_silica_eV": -0.681, "slab_gap_eV": 3.689, "highest_filled_state_shares": {"O": 0.91, "Si": 0.0, "Hf": 0.08, "Gd": 0.01, "Dy": 0.0}, "lowest_empty_state_shares": {"O": 0.3, "Si": 0.09, "Hf": 0.07, "Gd": 0.48, "Dy": 0.06}, "threshold_shift_V": -0.317, "largest_force_left_eV_per_angstrom": 0.149, "dopants": {"Dy": {"effective_coordination_number": 5.01, "oxygen_bond_angstrom": 2.234, "share_of_its_oxygens_on_Si": 0.64, "share_of_its_oxygens_on_Hf": 0.55}, "Gd": {"effective_coordination_number": 4.79, "oxygen_bond_angstrom": 2.254, "share_of_its_oxygens_on_Si": 0.67, "share_of_its_oxygens_on_Hf": 0.33}}, "Si_O_Si_bridges": 39, "oxygens_on_one_Si": 18, "O_O_bonds": 0}, "structure_from_the_learned_potentials": {"cell_angstrom": [10.5, 10.5, 30.0], "elements": "O O Si Si Si Si O Si O O O Si O O O O O O O O Si Si Si Si O O O O O O O Si O O O O O O Si O Si O O O Si Si Si Si O O Si Si Si O O O Si O O O O O O Si Si Si O O O O O O Hf O O O Hf O Hf O O Hf Hf O Hf O O O O Hf O Hf Hf O O O O O O O O O O O O O O O O Hf O O Hf Hf O Hf O O O O Hf Hf Hf O Hf Hf Hf Hf O O O O O O Hf O O O O Hf Hf O O Hf O O O Gd O O O Gd O Dy Gd Dy O Gd O Gd O Gd O O", "tags": "01000011111001110101001001000010001001101101101111101111101100010011000011211122222122212221112211222121211111121222211212121221121122211211212111111111111111111111", "positions_angstrom": [[1.488, 1.186, 7.298], [4.245, 1.528, 10.365], [5.208, 3.607, 6.642], [2.001, 6.512, 8.862], [0.108, 1.765, 7.992], [2.524, 10.424, 7.072], [0.65, 4.4, 11.498], [9.778, 7.796, 15.846], [2.576, 3.313, 13.132], [2.448, 9.296, 14.337], [6.813, 0.876, 10.483], [10.142, 4.735, 8.292], [2.964, 9.984, 8.59], [0.841, 5.263, 13.897], [4.511, 9.442, 10.478], [7.951, 8.381, 19.59], [0.076, 7.246, 5.498], [10.351, 8.517, 14.49], [6.92, 10.474, 6.51], [4.835, 7.451, 11.967], [5.449, 0.636, 6.844], [6.545, 5.991, 6.783], [3.742, 6.439, 11.232], [3.738, 6.014, 6.506], [5.057, 3.62, 8.258], [6.359, 3.534, 10.263], [7.717, 6.801, 6.027], [5.443, 2.107, 6.165], [2.614, 6.814, 5.674], [1.752, 9.341, 6.14], [2.554, 7.071, 10.287], [5.653, 4.68, 9.321], [9.348, 0.839, 7.483], [1.266, 7.563, 7.866], [5.404, 9.922, 12.98], [9.539, 5.99, 7.471], [3.376, 6.123, 8.092], [7.199, 0.169, 14.991], [9.516, 4.242, 11.236], [9.103, 8.836, 6.613], [5.989, 9.74, 14.561], [0.267, 1.645, 9.595], [10.342, 3.314, 7.512], [6.231, 8.132, 14.598], [5.773, 2.105, 10.872], [9.23, 7.217, 6.427], [3.043, 10.136, 15.61], [5.445, 8.962, 11.678], [7.008, 8.838, 11.161], [9.244, 4.533, 9.64], [10.082, 1.315, 11.054], [4.172, 0.146, 9.469], [6.354, 4.093, 15.353], [9.214, 2.643, 11.465], [8.665, 5.228, 12.2], [2.833, 5.853, 12.474], [1.71, 4.56, 12.714], [7.96, 9.428, 8.707], [2.372, 1.116, 15.324], [9.159, 10.466, 10.837], [6.523, 4.466, 6.216], [3.907, 4.44, 6.079], [3.986, 0.092, 6.324], [7.724, 10.057, 10.235], [1.427, 7.761, 6.25], [8.323, 10.082, 7.281], [4.636, 5.404, 10.386], [6.001, 5.379, 14.396], [5.176, 6.732, 6.316], [1.083, 5.178, 8.902], [6.45, 5.825, 8.434], [5.37, 0.556, 8.463], [7.575, 1.618, 20.325], [4.045, 5.462, 18.508], [7.563, 4.109, 22.68], [5.883, 2.754, 20.584], [6.013, 9.429, 19.091], [9.344, 5.741, 20.784], [7.564, 7.89, 24.059], [0.568, 6.643, 22.477], [4.063, 4.114, 22.689], [5.814, 5.225, 22.963], [4.061, 7.892, 24.064], [0.635, 0.46, 18.651], [5.814, 10.481, 22.971], [0.563, 4.114, 22.689], [9.313, 1.344, 24.451], [5.988, 0.216, 20.817], [2.312, 1.348, 24.459], [4.063, 2.644, 24.083], [5.814, 1.346, 24.449], [0.66, 6.673, 20.343], [7.392, 6.649, 20.361], [5.477, 2.762, 15.29], [2.314, 9.041, 24.496], [2.313, 3.793, 24.502], [4.386, 2.627, 18.553], [9.434, 8.785, 17.055], [9.31, 3.789, 24.501], [0.566, 9.368, 22.679], [4.056, 1.395, 22.496], [5.544, 7.84, 20.272], [2.312, 6.598, 24.442], [4.121, 10.323, 19.078], [7.562, 1.391, 22.494], [9.244, 2.828, 20.579], [1.64, 4.21, 16.452], [5.721, 5.338, 20.711], [9.559, 3.437, 17.112], [5.764, 3.986, 18.856], [10.008, 1.259, 15.711], [4.051, 6.644, 22.478], [9.365, 9.646, 18.927], [0.565, 7.891, 24.064], [5.815, 9.037, 24.491], [2.313, 10.487, 22.976], [7.563, 9.364, 22.672], [2.585, 7.538, 19.214], [3.225, 6.664, 16.0], [4.062, 9.368, 22.679], [2.219, 9.545, 19.024], [0.563, 2.644, 24.083], [4.152, 1.6, 20.287], [9.314, 6.594, 24.431], [0.712, 1.736, 20.428], [9.313, 5.224, 22.963], [2.313, 5.231, 22.968], [4.023, 6.484, 20.289], [7.62, 0.295, 18.552], [5.816, 3.79, 24.502], [8.664, 6.683, 15.303], [2.186, 0.046, 20.805], [5.812, 6.597, 24.429], [0.565, 1.396, 22.496], [7.563, 2.642, 24.079], [2.487, 2.559, 20.684], [9.292, 0.245, 20.734], [9.312, 9.034, 24.489], [2.286, 5.587, 20.892], [9.332, 4.116, 19.009], [9.315, 10.481, 22.972], [5.737, 8.432, 17.48], [7.562, 6.637, 22.475], [2.169, 5.739, 17.481], [0.58, 0.918, 12.23], [0.548, 6.764, 16.214], [7.913, 3.682, 15.12], [1.87, 7.186, 14.41], [7.628, 5.419, 18.872], [0.354, 8.544, 19.742], [6.076, 4.722, 16.846], [1.026, 2.187, 17.056], [0.398, 5.693, 18.637], [5.388, 6.784, 16.28], [0.498, 0.135, 14.178], [9.899, 4.769, 15.484], [5.609, 2.31, 12.427], [7.453, 6.558, 13.403], [7.514, 2.855, 18.575], [7.984, 1.73, 16.363], [2.482, 9.579, 16.997], [4.118, 2.025, 13.851], [0.662, 3.114, 18.995], [4.644, 10.311, 15.372]]}, "structure_after_r2SCAN": {"cell_angstrom": [10.5, 10.5, 30.0], "elements": "O O Si Si Si Si O Si O O O Si O O O O O O O O Si Si Si Si O O O O O O O Si O O O O O O Si O Si O O O Si Si Si Si O O Si Si Si O O O Si O O O O O O Si Si Si O O O O O O Hf O O O Hf O Hf O O Hf Hf O Hf O O O O Hf O Hf Hf O O O O O O O O O O O O O O O O Hf O O Hf Hf O Hf O O O O Hf Hf Hf O Hf Hf Hf Hf O O O O O O Hf O O O O Hf Hf O O Hf O O O Gd O O O Gd O Dy Gd Dy O Gd O Gd O Gd O O", "tags": "01000011111001110101001001000010001001101101101111101111101100010011000011211122222122212221112211222121211111121222211212121221121122211211212111111111111111111111", "positions_angstrom": [[1.488, 1.186, 7.298], [4.301, 1.526, 10.381], [5.208, 3.607, 6.642], [2.001, 6.512, 8.862], [0.108, 1.765, 7.992], [2.524, 10.424, 7.072], [0.782, 4.15, 11.411], [9.894, 7.372, 15.832], [2.76, 3.017, 12.991], [2.589, 8.932, 14.246], [6.886, 0.887, 10.402], [10.142, 4.735, 8.292], [2.964, 9.984, 8.59], [0.965, 4.828, 13.885], [4.482, 9.461, 10.513], [8.088, 7.832, 19.549], [0.076, 7.246, 5.498], [10.465, 8.087, 14.469], [6.92, 10.474, 6.51], [4.765, 7.391, 11.93], [5.449, 0.636, 6.844], [6.545, 5.991, 6.783], [3.709, 6.353, 11.226], [3.738, 6.014, 6.506], [5.057, 3.62, 8.258], [6.4, 3.544, 10.239], [7.717, 6.801, 6.027], [5.443, 2.107, 6.165], [2.614, 6.814, 5.674], [1.752, 9.341, 6.14], [2.524, 7.027, 10.31], [5.653, 4.68, 9.321], [9.348, 0.839, 7.483], [1.266, 7.563, 7.866], [5.398, 9.758, 13.046], [9.539, 5.99, 7.471], [3.376, 6.123, 8.092], [7.314, -0.315, 14.975], [9.638, 4.072, 11.205], [9.103, 8.836, 6.613], [6.026, 9.352, 14.597], [0.281, 1.565, 9.58], [10.342, 3.314, 7.512], [6.19, 7.739, 14.508], [5.856, 2.096, 10.842], [9.23, 7.217, 6.427], [3.126, 9.741, 15.568], [5.413, 8.881, 11.675], [6.96, 8.818, 11.114], [9.282, 4.45, 9.642], [10.139, 1.172, 11.043], [4.172, 0.146, 9.469], [6.497, 3.644, 15.292], [9.272, 2.496, 11.458], [8.848, 5.055, 12.198], [2.866, 5.621, 12.424], [1.832, 4.242, 12.646], [7.96, 9.428, 8.707], [2.476, 0.724, 15.257], [9.181, 10.343, 10.85], [6.523, 4.466, 6.216], [3.907, 4.44, 6.079], [3.986, 0.092, 6.324], [7.727, 10.019, 10.236], [1.427, 7.761, 6.25], [8.323, 10.082, 7.281], [4.613, 5.362, 10.354], [6.102, 4.954, 14.383], [5.176, 6.732, 6.316], [1.083, 5.178, 8.902], [6.45, 5.825, 8.434], [5.37, 0.556, 8.463], [7.698, 1.07, 20.276], [4.169, 4.916, 18.449], [7.7, 3.515, 22.588], [6.005, 2.189, 20.517], [6.16, 8.88, 19.028], [9.482, 5.161, 20.702], [7.7, 7.296, 23.967], [0.705, 6.05, 22.385], [4.2, 3.521, 22.597], [5.951, 4.632, 22.871], [4.198, 7.299, 23.972], [0.743, -0.072, 18.627], [5.95, 9.888, 22.879], [0.7, 3.52, 22.597], [9.45, 0.75, 24.36], [6.111, -0.353, 20.748], [2.449, 0.755, 24.367], [4.2, 2.051, 23.991], [5.95, 0.752, 24.357], [0.792, 6.12, 20.275], [7.515, 6.1, 20.289], [5.666, 2.277, 15.206], [2.45, 8.447, 24.404], [2.45, 3.2, 24.41], [4.556, 2.049, 18.469], [9.541, 8.373, 17.017], [9.446, 3.196, 24.409], [0.703, 8.774, 22.587], [4.192, 0.802, 22.404], [5.678, 7.255, 20.145], [2.449, 6.005, 24.35], [4.247, 9.73, 19.006], [7.699, 0.798, 22.402], [9.353, 2.262, 20.537], [1.754, 3.767, 16.421], [5.847, 4.773, 20.632], [9.692, 2.971, 17.078], [5.892, 3.435, 18.799], [10.117, 0.833, 15.625], [4.188, 6.05, 22.386], [9.485, 9.116, 18.909], [0.702, 7.297, 23.972], [5.952, 8.443, 24.399], [2.45, 9.893, 22.885], [7.7, 8.77, 22.581], [2.718, 6.993, 19.155], [3.336, 6.234, 16.021], [4.198, 8.774, 22.587], [2.323, 9.001, 18.957], [0.7, 2.05, 23.992], [4.3, 1.005, 20.198], [9.451, 6.0, 24.339], [0.825, 1.174, 20.367], [9.45, 4.631, 22.871], [2.45, 4.637, 22.876], [4.155, 5.92, 20.225], [7.749, -0.237, 18.544], [5.953, 3.197, 24.41], [8.756, 6.276, 15.327], [2.321, -0.555, 20.737], [5.948, 6.003, 24.338], [0.702, 0.802, 22.404], [7.7, 2.048, 23.988], [2.63, 1.94, 20.564], [9.427, -0.318, 20.692], [9.449, 8.441, 24.397], [2.417, 5.03, 20.807], [9.454, 3.588, 18.993], [9.452, 9.887, 22.88], [5.97, 7.944, 17.381], [7.698, 6.044, 22.383], [2.303, 5.266, 17.464], [0.683, 0.741, 12.166], [0.653, 6.336, 16.216], [8.068, 3.292, 15.058], [1.996, 6.804, 14.41], [7.754, 4.889, 18.808], [0.482, 7.978, 19.644], [6.193, 4.217, 16.803], [1.154, 1.706, 17.013], [0.524, 5.162, 18.578], [5.483, 6.297, 16.245], [0.595, -0.256, 14.061], [10.035, 4.348, 15.485], [5.781, 2.246, 12.406], [7.552, 6.22, 13.442], [7.651, 2.334, 18.537], [8.076, 1.292, 16.33], [2.508, 9.151, 16.923], [4.254, 1.63, 13.725], [0.757, 2.596, 18.987], [4.738, 9.883, 15.482]]}, "notes_on_the_results": {"known_limit": "Where our DFT code holds a lanthanide's 4f shell in the core, it uses pslibrary's PAW files with an added f projector. That projector was set by agreement with VASP, so a repeat in VASP isn't wholly independent. "}, "run_times": ["melt and quench of 2 cells with the learned potential PET-MAD, 64 runs (164 atoms): 1,963 to 4,196 s each on 4 vCPUs (AMD EPYC, Intel Xeon).", "r²SCAN relaxation in VASP, 128 runs (164 atoms): 984 to 3,728 s each on 16 vCPUs (AMD EPYC, Intel Xeon).", "HSE06 single point in VASP, 4 runs (164 atoms): 1,331 to 1,927 s each on 16 vCPUs (AMD EPYC, Intel Xeon)."]}